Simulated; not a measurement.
{"title": "Diffusion of Zn through PtAl₂, by Al vacancies", "series": ["Guests in PtAl₂, on the Al site", "Zn in intermetallic compounds, on a host atom's site"], "method": "Plane-wave PAW DFT in our DFT code, in a neutral periodic cell of the ideal crystal, of fixed size, at 0 K, with no zero-point energy or spin–orbit coupling. The learned potential PET-OMat-S 1.0 proposed starting structures, and gives none of the values. r²SCAN relaxed them with quicker settings: a 2×2×2 k-mesh, a smearing of 0.2 eV, coarser grids, larger cores for a host's late metals, and plane waves that fade out around 390 eV. r²SCAN's energies are single points at those structures, on a 6×6×6 mesh (interpolated from a coarser one) with that cutoff at 570 eV and a search for lower electronic and magnetic states, and are extrapolated from a smearing of 0.1 eV to none. PBEsol, RPBE and optB86b-vdW gave single points on the coarse mesh, with spin only where r²SCAN has moments and with those structures stretched to each one's own lattice, and take r²SCAN's correction for the mesh.", "search": "The potential found 5 forms and tried 21 paths between them. r²SCAN then made 6 relaxations, screened the saddles that could matter by single points, and made 4 climbing-image elastic bands, from bent starts. No saddle's vibrations were calculated. The search allows one vacancy, within 5.4 Å of the guest, and at most one host atom on a wrong site, so it leaves out clusters of vacancies. This is diffusion through the perfect lattice, while in a real film grain boundaries are often much faster.", "definitions": "The migration barrier is the highest saddle of the lowest path found on which the guest can travel without end, over the defect's lowest form. The pair has to travel as a whole, so the vacancy must also get round the guest, or leave it and come back. A binding energy is positive where the two attract. The activation energies are the highest saddle over the lone guest on its site, with and without the cost of making the vacancy, and hold at low temperature while few guests are paired. But where a vacancy costs less than the binding energy, most guests on these sites are paired in equilibrium, so the one with equilibrium vacancies counts from the pair, and equals the migration barrier. Clusters aren't allowed for. A guest that prefers another sort of site has to pay that difference too. A removed host atom goes to a reservoir at either of two limits. Each is where the host meets that pure element (face-centred cubic Pt; face-centred cubic Al) or, if that comes first, where the other element's vacancies cost nothing. Each method has its own limits, which are named as in r²SCAN. These are outer bounds, which ignore antisites, the host's other compounds and any that the guest would form. A relaxation volume is by how much the defect would swell a free crystal, and directions are on the conventional cell's three axes.", "known_errors": "Against measurements, the main method's activation energies with equilibrium vacancies, taken at a pure element's chemical potential or midway between the two and not at these records' narrower limits, were 51% off on average (2.25 eV, and at worst 101% too high, for Mo in MoSi₂) for 10 cases in TiC, ZrC, NbC, NiAl, MoSi₂, TiSi₂, CoSi₂ and TiN, and 9 were too high. That misses our mark for the values. The other functionals erred alike. The cell's size and the search's limits explain a part. The rest, which wasn't tested, is probably that real samples are off stoichiometry, and diffuse by clusters of defects or along boundaries. So diffusion in a real film may be many decades faster. The barrier wasn't checked apart from the other terms. In tests, a final mesh 1.6 times as dense moved 9 barriers by 0.01 eV on average (0.4% of their size, and 0.03 eV at most), and 21 vacancies' formation energies by 0.03 eV on average (1.4% of their size, and 0.13 eV at most). Cells of twice the size moved 14 barriers by 0.09 eV on average (3.0% of their size, and 0.39 eV at most), and 12 vacancies' formation energies by 0.07 eV on average (2.3% of their size, and 0.29 eV at most). VASP in our DFT code's place moved 7 barriers by 0.01 eV on average (0.3% of their size, and 0.02 eV at most), and 4 vacancies' formation energies by 0.01 eV on average (0.3% of their size, and 0.02 eV at most). The search can miss a lower path or form. Of 53 routes that a test searched again, twice as hard and with other potentials, 4 ended with a saddle or a resting form over 0.1 eV lower, and 2 with one that much higher, by up to 23% of the barrier. Binding energies are less sure in proportion. The denser mesh moved 7 of them by 0.03 eV on average (9% of their size, and 0.06 eV at most), and the larger cells moved 10 by 0.04 eV (10%, and 0.14 eV at most).", "host": {"name": "PtAl₂", "structure": "fluorite", "space_group": "Fm-3m (225)", "r²SCAN lattice constants, Å": [5.906, 5.906, 5.906], "r²SCAN bulk modulus, GPa": 141, "supercell": "96 sites, at least 11.81 Å from their images", "formation energy, eV per atom": {"r²SCAN": -0.97, "PBEsol": -0.87, "RPBE": -0.88, "optB86b-vdW": -0.88}, "r²SCAN mean Bader charges, e": {"Pt": -4.03, "Al": 2.02}, "r²SCAN chemical potentials, in eV from the pure elements'": {"Pt-rich": {"Pt": 0.0, "Al": -1.45}, "Al-rich": {"Pt": -2.9, "Al": 0.0}}}, "values": {"migration barrier, eV": {"r²SCAN": 1.01, "PBEsol": 0.91, "RPBE": 0.89, "optB86b-vdW": 0.9}, "vacancy's formation energy, eV": {"against pure Al": {"r²SCAN": 2.47, "PBEsol": 2.51, "RPBE": 2.12, "optB86b-vdW": 2.34}, "Pt-rich": {"r²SCAN": 1.02, "PBEsol": 1.21, "RPBE": 0.8, "optB86b-vdW": 1.01}, "Al-rich": {"r²SCAN": 2.47, "PBEsol": 2.51, "RPBE": 2.12, "optB86b-vdW": 2.34}}, "activation energy with equilibrium vacancies, eV": {"Pt-rich": {"r²SCAN": 2.01, "PBEsol": 2.12, "RPBE": 1.67, "optB86b-vdW": 1.91}, "Al-rich": {"r²SCAN": 3.46, "PBEsol": 3.42, "RPBE": 2.99, "optB86b-vdW": 3.23}}, "binding energy of the lowest pair, eV": {"r²SCAN": 0.02, "PBEsol": 0.0, "RPBE": 0.02, "optB86b-vdW": 0.0}, "activation energy at a fixed concentration of vacancies, eV": {"r²SCAN": 0.99, "PBEsol": 0.91, "RPBE": 0.86, "optB86b-vdW": 0.89}, "r²SCAN binding energy of a pair 5.11 Å apart, partly with the quicker settings, eV": -0.01, "the path's highest hop that moves the guest": {"in which": "the guest moves 2.89 Å", "its top over the lowest pair, eV": {"r²SCAN": 0.68, "PBEsol": 0.65, "RPBE": 0.56, "optB86b-vdW": 0.62}}, "directions": "That barrier is for travel in all three dimensions.", "agreement": "r²SCAN, PBEsol, RPBE and optB86b-vdW put the migration barrier from 0.89 to 1.01 eV, a spread of 12% of r²SCAN's value."}, "rates": {"about": "Each is log₁₀ of a rate in s⁻¹, as ν exp(−E/kT) with that functional's energy. ν is 4.6 THz, the frequency in a sine-shaped well of the limiting hop's r²SCAN height, length and mass. That leaves out the entropy and the number of equivalent hops, which can add two or more decades, and an error of 0.1 eV is 0.75 decades at 400 °C.", "one pair's passages over the highest saddle": {"100 °C": {"r²SCAN": -0.9, "PBEsol": 0.3, "RPBE": 0.7, "optB86b-vdW": 0.6}, "400 °C": {"r²SCAN": 5.1, "PBEsol": 5.8, "RPBE": 6.0, "optB86b-vdW": 5.9}, "800 °C": {"r²SCAN": 7.9, "PBEsol": 8.4, "RPBE": 8.5, "optB86b-vdW": 8.4}}}, "the lowest form, in r²SCAN": {"form": "The guest is on a site of Al, 0.03 Å from its centre. Empty site: Al (2.9 Å from the guest).", "guest's nearest atoms' distances, Å": {"Pt": [2.58, 2.58, 2.6, 2.6], "Al": [2.93, 2.93, 2.93, 2.93, 2.98]}, "guest's Bader charge, e": 0.41, "guest's Bader volume, Å³": 14.7, "guest's moment, μB": 0.0, "relaxation volume, Å³": -5.4, "atoms around the guest (x y z from it, Å)": "Pt -1.50 -1.47 1.50; Pt 1.50 -1.47 -1.50; Pt 1.49 1.52 1.49; Pt -1.49 1.52 -1.49; Al 0.02 0.02 2.93; Al 2.93 0.01 0.02; Al -0.02 0.01 -2.93; Al -2.93 0.01 -0.02; Al 0.00 2.98 0.00"}, "the highest saddle, in r²SCAN": {"on a hop in which": "an atom of Al moves 2.93 Å", "that atom's nearest atoms' distances, Å": {"Pt": [2.42, 2.42, 3.0, 3.08], "Zn": [2.87], "Al": [2.88, 2.91, 2.93]}, "guest's nearest atoms' distances, Å": {"Pt": [2.57, 2.57, 2.61, 2.61], "Al": [2.87, 2.91, 2.91, 2.93, 2.95, 2.99]}, "guest's Bader charge, e": 0.37, "guest's Bader volume, Å³": 14.0, "guest's moment, μB": 0.0, "relaxation volume, Å³": -4.2, "atoms around the guest (x y z from it, Å)": "Pt 1.52 1.46 1.47; Pt 1.36 -1.59 -1.49; Pt -1.48 1.49 -1.54; Pt -1.49 -1.42 1.61; Al -1.48 -2.38 -0.61; Al 2.91 -0.09 -0.03; Al 0.02 2.91 -0.02; Al -2.92 0.03 0.01; Al 0.06 0.00 2.95; Al -0.02 -0.04 -2.99"}, "path": {"about": "Energies here are r²SCAN's with the quicker settings, over form A, which is the lowest with the final ones. These hops can be repeated without end, and each round advances the guest by 2.09 Å along [1 1 0] on average.", "forms": {"A": {"energy, eV": 0.0, "form": "The guest is on a site of Al, 0.03 Å from its centre. Empty site: Al (2.9 Å from the guest)."}, "B": {"energy, eV": 0.01, "form": "The guest is on a site of Al, 0.03 Å from its centre. Empty site: Al (4.2 Å from the guest)."}}, "hops": [{"from": "A", "to": "B", "in which": "an atom of Al moves 2.93 Å", "top, eV": 1.0}, {"from": "B", "to": "A", "in which": "an atom of Al moves 2.93 Å", "top, eV": 1.0}, {"from": "A", "to": "A", "in which": "the guest moves 2.89 Å", "top, eV": 0.69}]}, "run_times": ["r²SCAN relaxation of the perfect supercell, in our DFT code (96 atoms): 54 s on 16 vCPUs (Intel Xeon).", "r²SCAN single points at the full cutoff, on the fine mesh with a search for lower electronic states, and on the coarse mesh, in our DFT code, 8 runs (95 to 96 atoms): 28 to 48 s each on one H100.", "single points in PBEsol, RPBE, optB86b-vdW, in our DFT code, 4 runs (95 to 96 atoms): 9 to 23 s each on one H100.", "relaxations of a reference crystal or molecule in each functional, in our DFT code, 8 runs (1 to 3 atoms): 6 to 16 s each on 8 vCPUs (AMD EPYC, Intel Xeon).", "a search for forms and paths with the learned potential PET-OMat-S 1.0, which only proposes structures (95 atoms): 236 s on 8 vCPUs (Intel Xeon).", "a stretch of the search for the lowest path, which is many r²SCAN relaxations and elastic bands, in our DFT code (95 atoms): 71 s on one H100.", "a search for single sites' forms with the learned potential PET-OMat-S 1.0, which only proposes structures, 2 runs (95 to 96 atoms): 75 to 190 s each on 4 vCPUs (AMD EPYC, Intel Xeon).", "r²SCAN relaxations of one site, in our DFT code, 2 runs (95 to 96 atoms): 23 to 41 s each on 8 vCPUs (AMD EPYC, AMD EPYC 9755)."]}